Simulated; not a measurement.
{"formula": "KLaFe(CN)6", "space_group": "P-31c", "property": "effective masses", "method": {"name": "r²SCAN without spin–orbit coupling or phonons, as the bare bands' conductivity masses, averaged over each edge's carriers at 300 K", "program": "The DFT code and BoltzTraP2 26.3.1"}, "notes": ["A carrier's mass is the harmonic mean over directions.", "The distance to the next band is the least at one k-point, among the states within 0.1 eV of the edge.", "A density-of-states mass gives the effective density of states at 300 K, and can lie under the conductivity mass where a band isn't parabolic.", "Values are capped at 50 mₑ. A heavier mass is only rough, and the interpolation's noise can make it far too light.", "The remaining notes are on the crystal's structure and ground state.", "The gap in r²SCAN is typically 20 to 30% too narrow, by our tests."], "caution": "Some of these results are doubtful; see the notes after them.", "values": {"electron_mass_mₑ": "over 50", "electron_masses_by_direction_mₑ": {"in the ab plane": "over 50", "along c": "over 50"}, "electron_density_of_states_mass_mₑ": 39, "effective_density_of_conduction_states_at_300_K_per_cm3": 6.1e+21, "conduction_bottom_at": "Γ", "distance_to_the_next_conduction_band_eV": 0.0, "hole_mass_mₑ": 6.7, "hole_masses_by_direction_mₑ": {"in the ab plane": 18, "along c": 3.0}, "hole_density_of_states_mass_mₑ": 10, "effective_density_of_valence_states_at_300_K_per_cm3": 7.9e+20, "valence_top_at": "M", "distance_to_the_next_valence_band_eV": 0.0}, "structure": {"cell": {"a": 7.164, "c": 12.322}, "sites": [["K", "2c", "1/3", "2/3", 0.25], ["La", "2d", "2/3", "1/3", 0.25], ["Fe", "2b", 0, 0, 0], ["C", "12i", 0.0225, 0.2246, 0.5871], ["N", "12i", 0.038, 0.3666, 0.6411]], "relaxed_in": "r²SCAN", "starting_structure": "a measured one from the Crystallography Open Database"}, "ground_state": {"method": "r²SCAN", "program": "dft", "energy_above_hull_meV_per_atom": 131, "magnetic_order": "none"}, "notes_on_the_results": {"notes": ["Electrons, whose edge lies at Γ: 92 mₑ in the ab plane and 160 along c, with a harmonic mean of 110. Their density-of-states mass, with all bands and valleys, is 38.8 mₑ. Two bands meet at the edge.", "A check of the slopes at some points suggests that the interpolation makes the electrons about 10% too heavy."], "on_the_method": {"known_error": "We have no test on bands as narrow as its electrons' and holes', whose masses depend strongly on the functional, and whose real carriers often hop as small polarons."}}, "run_times": {"this_property": ["r²SCAN single point with band energies, 5 runs (30 atoms, 32 k-points): from 10 s (bands at 24 k-points) to 60 s (bands at 320 k-points) on 16 vCPUs (AMD EPYC), summing to 2.9 min.", "BoltzTraP2, band interpolation and Boltzmann transport (30 atoms, 24 bands, 211 irreducible k-points): 8 s on 4 vCPUs (AMD EPYC).", "Together these used 47 vCPU-minutes."]}}